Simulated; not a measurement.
{"formula": "Y2Fe14B", "space_group": "P4_2/mnm", "property": "relaxed structure and ground state", "method": {"name": "PBE", "program": "dft", "in_general": "The crystal is relaxed with density functional theory in a plane-wave PAW code, using PBE, a GGA functional, with spin. DFT starts from a learned potential's guess (PET-MAD or PET-OMat) where that lies near the starting structure, and from the starting structure too where the guess goes far. A few collinear magnetic orders are tried wherever a moment survives, and the relaxation keeps the starting symmetry unless such an order lowers it. All this is at 0 K, for perfectly ordered crystals, without zero-point energy, spin–orbit coupling, a Hubbard U or long-range dispersion forces."}, "structure": {"cell": {"a": 8.713, "c": 11.912}, "sites": [["Y", "4f", 0.1434, 0.1434, 0], ["Y", "4g", 0.2668, 0.7332, 0], ["Fe", "4c", 0, 0.5, 0], ["Fe", "4e", 0, 0, 0.3845], ["Fe", "8j", 0.183, 0.183, 0.254], ["Fe", "8j", 0.4027, 0.4027, 0.2989], ["Fe", "16k", 0.037, 0.6411, 0.1748], ["Fe", "16k", 0.0662, 0.7246, 0.3735], ["B", "4f", 0.3751, 0.3751, 0]], "relaxed_in": "PBE", "starting_structure": "a measured one from the Crystallography Open Database", "before_relaxation": {"space_group": "P4_2/mnm", "cell": {"a": 8.758, "c": 12.005}, "sites": [["Y", "4f", 0.143, 0.143, 0], ["Y", "4g", 0.27, 0.73, 0], ["Fe", "4c", 0, 0.5, 0], ["Fe", "4e", 0, 0, 0.385], ["Fe", "8j", 0.182, 0.182, 0.254], ["Fe", "8j", 0.402, 0.402, 0.295], ["Fe", "16k", 0.037, 0.64, 0.176], ["Fe", "16k", 0.067, 0.724, 0.372], ["B", "4f", 0.377, 0.377, 0]]}}, "values": {"volume_Å3_per_atom": 13.3, "density_g_per_cm3": 7.13, "formation_energy_eV_per_atom": -0.11, "band_gap_eV": 0.0, "magnetic_order": "ferromagnetic", "net_spin_moment_μB_per_formula_unit": 30.62, "largest_atomic_spin_moment_μB": 2.73}, "measured": ["Measured at an unlisted temperature: a = 8.758 Å and c = 12.005 Å (Journal of the Less Common Metals, 1987; COD 1008997). The relaxed volume is 1.8% smaller. In the measured cell, the relaxed fractional coordinates put every atom within 0.05 Å of its measured place."], "notes_on_the_results": {"notes": ["Relaxed Y₂Fe₁₄B: space group P4_2/mnm, 68 atoms in the primitive cell, 13.30 Å³ per atom, 7.13 g/cm³", "Neighbours: Y1 has 1 B at 2.86 Å, 16 Fe at 3.03 to 3.35 Å and 3 Y (1 at 3.53 and 2 at 3.73 Å). Y2 has 16 Fe at 2.99 to 3.19 Å, 2 B at 3.26 Å and 2 Y at 3.73 Å. Fe1 has 8 Fe (4 at 2.44 and 4 at 2.54 Å) and 4 Y (2 at 3.09 and 2 at 3.35 Å). Fe2 has 2 B at 2.06 Å (96° apart), 9 Fe at 2.47 to 2.75 Å and 2 Y at 3.19 Å. Fe3 has 12 Fe at 2.61 to 2.76 Å and 2 Y at 2.99 and 3.07 Å. Fe4 has 9 Fe at 2.36 to 2.76 Å and 3 Y (1 at 3.18 and 2 at 3.21 Å). Fe5 has 10 Fe at 2.36 to 2.63 Å and 2 Y at 3.00 and 3.21 Å [icosahedron]. Fe6 has 1 B at 2.06 Å, 10 Fe at 2.44 to 3.01 Å and 2 Y at 3.03 Å. B has 6 Fe at 2.06 Å and 3 Y (1 at 2.86 and 2 at 3.26 Å).", "Formation energy: −0.110 eV per atom, from hcp Y (space group P6_3/mmc), ferromagnetic bcc Fe (space group Im-3m) and α-rhombohedral B (space group R-3m).", "Magnetism: ferromagnetic, with a net moment of 30.62 μB per formula unit (μ₀M = 1.578 T). The moments within atomic spheres, whose radii are about 0.4 of each atom's shortest bond and so grow with it, are Y1 −0.21, Y2 −0.23, Fe1 2.33, Fe2 2.00, Fe3 2.73, Fe4 2.20, Fe5 2.30, Fe6 2.15, B −0.16 μB.", "This is the lowest state found from 26 collinear starts. On the structure relaxed from parallel spins, rougher runs with fewer k-points give the states these energies in meV per Fe, by the share of pairs that are opposed: parallel, 0; none of Fe4–Fe5 at 2.36 Å, half of Fe1–Fe5 at 2.44 Å and none of Fe2–Fe4 at 2.49 Å, +36; none of Fe4–Fe5 at 2.36 Å, none of Fe1–Fe5 at 2.44 Å and all of Fe2–Fe4 at 2.49 Å (0.9 to 2.5 μB on Fe), +89; all of Fe4–Fe5 at 2.36 Å, none of Fe1–Fe5 at 2.44 Å and all of Fe2–Fe4 at 2.49 Å, +91. With each relaxed and with the full k-points, the best other state lies 33 meV per Fe higher. The list leaves out further states, from +95 up.", "Band gap (PBE): none, so it is a metal. The density of states at the Fermi level, averaged over about 0.1 eV, is 0.65 per eV per atom. Its spin polarisation is 15%, in favour of the minority spin."]}, "run_times": {"this_calculation": ["The learned potential PET-OMat, first guess at the structure, which DFT may not use (68 atoms): 11 s on 4 vCPUs (AMD EPYC).", "PBE single point, 12 runs (68 atoms): from 17 s (36 k-points, light settings) to 9.3 min (96 k-points, spin-polarised) on 16 vCPUs, summing to 21 min.", "PBE relaxation, 5 runs (68 atoms, 54 k-points): from 73 s (8 steps) to 6.0 min (spin-polarised, 6 steps) on 16 vCPUs (AMD EPYC), summing to 16 min.", "PBE single point, with its SCF unconverged, 12 runs (spin-polarised, light settings): from 7.1 min (68 atoms, 36 k-points) to 3.0 h (136 atoms, 18 k-points) on 16 vCPUs, summing to 5.4 h.", "PBE single point, 14 runs (spin-polarised, light settings): from 9.7 min (68 atoms, 36 k-points) to 1.9 h (136 atoms, 18 k-points) on 32 vCPUs (AMD EPYC), summing to 6.5 h.", "PBE single point, 3 runs (68 atoms, 36 k-points, spin-polarised, light settings): 1.9 to 25 min each on 16 vCPUs (AMD EPYC), summing to 30 min.", "PBE relaxation, with its SCF unconverged (68 atoms, 54 k-points, spin-polarised, 1 step): 74 min on 16 vCPUs (Intel Xeon).", "PBE relaxation (68 atoms, 54 k-points, spin-polarised, 9 steps): 2.7 h on 32 vCPUs (AMD EPYC).", "PBE single point with band energies (68 atoms, 96 k-points, bands at 39 k-points, spin-polarised): 3.7 min on 16 vCPUs (AMD EPYC).", "Together these used 418 vCPU-hours."]}}